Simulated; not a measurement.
{"formula": "In3Ga7Sn2", "space_group": "P2/m", "property": "Mössbauer parameters", "of": {"nucleus": "119Sn"}, "method": {"name": "r²SCAN", "program": "dft", "known_error": "In our tests its isomer shifts missed 27 measured ones by 0.12 mm/s on average, and its splittings were typically a quarter off, and too large for tin(II)."}, "notes": ["The parameters are for atoms at rest. Velocities are for the γ ray of 23.87 keV. The splitting has the sign of eQVzz, for the excited level's tabulated quadrupole moment Q of −132 mb (Stone, IAEA, INDC(NDS)-0833, 2021).", "The isomer shift is against CaSnO₃ or SnO₂, from the density at the nucleus by a straight line that is fitted to the measured shifts of 27 sites. How well it ranks similar crystals hasn't been tested.", "Spin–orbit coupling is left out, which can move the gradients at and beside In and Sn. In our tests it moved some heavy elements' by next to nothing, and Bi's in Bi₂Se₃ by over half.", "The remaining notes are on the crystal's structure and ground state.", "r²SCAN puts grey tin, the reference for Sn, about 0.1 eV per atom too far below white tin, the metal (against the real difference in Mehl et al., arXiv:2010.07168). So a metal's formation energy can be about 0.1 eV too high for each Sn atom, as our fit to measured intermetallics also finds, with a wide scatter. That changes its energy above the hull only where elemental Sn is a competing phase."], "caution": "The crystal's structure or ground state is in some doubt; see the notes after the results.", "values": {"sites": {"Sn": {"isomer_shift_mm_per_s": 2.59, "quadrupole_splitting_mm_per_s": 0.31, "Vzz_1e21_V_per_m2": -3.7, "asymmetry": 0.37, "Vzz_axis": "towards a neighbouring Ga"}}}, "structure": {"cell": {"a": 4.094, "b": 4.017, "c": 16.701, "beta": 94.94}, "sites": [["In", "1a", 0, 0, 0], ["In", "2n", 0.2388, 0.5, 0.6024], ["Ga", "1e", 0.5, 0.5, 0], ["Ga", "2m", 0.2424, 0, 0.4499], ["Ga", "2m", 0.1564, 0, 0.8401], ["Ga", "2n", 0.329, 0.5, 0.1485], ["Sn", "2m", 0.3884, 0, 0.2783]], "relaxed_in": "r²SCAN", "starting_structure": "a calculated one from the Alexandria database"}, "ground_state": {"method": "r²SCAN", "program": "dft", "energy_above_hull_meV_per_atom": 141, "magnetic_order": "none"}, "notes_on_the_results": {"notes": ["At Sn, a coarser mesh of k-points changes the quadrupole splitting by 0.03 mm/s.", "By Löwdin's projections, Sn's valence shell holds 1.44 s and 2.31 p electrons, of which the p orbital along the axis of Vzz holds 0.79 electrons, and the two across it 0.76 each on average. These counts move charge from anions to cations, so they compare only between sites with like neighbours, and to about 0.03 electron. In our tests an imbalance of under 0.2 electron followed the gradient poorly. In a few test crystals an s electron was worth about +3.6 mm/s of shift, and a p electron −0.4.", "The remaining notes are on the crystal's structure and ground state.", "The crystal's relaxation moved far from the starting structure."]}, "run_times": {"this_property": ["r²SCAN single point with electric field gradients, 2 runs (12 atoms): 14 s (336 k-points) and 29 s (702 k-points) on 16 vCPUs (AMD EPYC).", "r²SCAN single point (12 atoms, 336 k-points): 24 s on 16 vCPUs (AMD EPYC).", "Together these used 18 vCPU-minutes."]}}